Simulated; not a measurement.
{"formula": "VSb3Se8", "space_group": "R-3m", "property": "lattice thermal conductivity", "of": {"temperature_K": 300}, "method": {"name": "the phonons' Boltzmann equation with three-phonon, four-phonon and isotope scattering but none by electrons or spins, and wave-like tunnelling between branches, on forces from r²SCAN+rVV10", "program": "The DFT code, phono3py 4.13 and FourPhonon 1.3, with our own scripts for the force constants", "known_error": "In our test on six metals, against the lattice's part in published calculations that have the electrons' scattering, three came within 15% and three were about 2 to 4 times too high, and four carbides and nitrides that we checked for their high values were 4 to 9 times too high."}, "notes": ["The crystal is taken as perfectly ordered, and any mixing of its elements on one kind of site, as in a solid solution, would usually lower the conductivity, and greatly if their masses differ widely.", "The conductivity is a mean over directions, for the perfect lattice as it is at 0 K, whether or not that survives to this temperature.", "The force constants were fitted to the forces in 90 randomly displaced supercells, without the long-range forces of Born charges, which need a gap.", "Across weak bonds the value is the least sure: in three layered crystals, other random supercells moved it by 11 to 24%, and the ratio of the best direction to the worst by up to 37%.", "The forces are those of the ferromagnetic state that was calculated, at 0 K. Heat that the spins carry is left out, and so is their scattering of phonons. That scattering would lower the lattice's part, above all where the spins are disordered.", "The strongest bonds set the cubic forces' share, which says little of a loosely held atom.", "The carriers' medians are weighted by the heat that each mode carries, and that of the free path needn't be the product of the other two. These medians follow whichever modes still carry the heat, so more scattering can raise them.", "The carriers' speed along a direction is only its part that way, and the figures that name no direction are of the mean.", "Branches are counted from the lowest at each wavevector.", "The phonons' mesh has 729 wavevectors, and a listed mode's share of the heat is that of all its equivalent wavevectors together. The modes nearest Γ also stand for the longer waves that the mesh misses, so their shares, and those of the lowest frequencies, depend on the mesh.", "Tunnelling between branches is in the conductivity, and is left out of the shares of the heat and of the medians.", "An element's sites are numbered in the order in which the structure lists them.", "The heat capacity and the diffusivity too are the vibrations' alone.", "The supercells' electrons are smeared by 0.2 eV, which weakens any anomaly that comes from the Fermi surface.", "Wavevectors q are in the reciprocal axes of the conventional cell.", "The values leave out spin–orbit coupling.", "The remaining notes are on the crystal's structure and ground state.", "Without a U, r²SCAN+rVV10 can turn an insulating sulfide or selenide with moments into a metal, as r²SCAN did GaV₄S₈ in our tests, though most such metals had no gap in HSE06 either.", "r²SCAN+rVV10 can give a metal moments that are too large, or that the real one lacks, and can choose the wrong order."], "values": {"conductivity_W_per_m_K": 6.2, "conductivity_by_axis_W_per_m_K": {"a": 8.6, "b": 8.6, "c": 1.5}, "isotopically_pure_conductivity_W_per_m_K": 6.3, "conductivity_in_100_nm_grains_W_per_m_K": 3.6, "conductivity_by_axis_within_one_100_nm_grain_W_per_m_K": {"a": 5.1, "b": 5.1, "c": 0.68}, "frequency_below_which_heat_is_carried_in_100_nm_grains_cm-1": {"50%": 50, "90%": 99}, "percent_of_heat_by_the_lowest_three_branches_in_100_nm_grains": 56, "lattice_thermal_diffusivity_mm2_per_s": 4.0, "isochoric_heat_capacity_MJ_per_m3_K": 1.54, "heat_carriers": {"median_free_path_nm": 60, "median_speed_km_per_s": 2.3, "median_lifetime_ps": 23, "percent_of_heat_capacity_that_carries_half_the_heat": 1.7}, "heat_carriers_along_the_best_direction": {"median_speed_km_per_s": 1.9, "median_lifetime_ps": 21, "percent_of_heat_capacity_that_carries_half_the_heat": 1.0}, "heat_carriers_along_the_worst_direction": {"median_speed_km_per_s": 1.2, "median_lifetime_ps": 66, "percent_of_heat_capacity_that_carries_half_the_heat": 0.18}, "frequency_below_which_heat_is_carried_cm-1": {"50%": 39, "90%": 88}, "percent_of_heat_by_frequency_cm-1": {"0 to 20": 13, "20 to 40": 38, "40 to 60": 21, "60 to 80": 15, "80 to 100": 8, "100 to 120": 3, "over 120": 3}, "percent_of_heat_by_branch": {"1": 17, "2": 23, "3": 30, "4": 2, "5": 8, "6": 3, "7 to 36": 17}, "modes_that_carry_the_most_heat": [{"branch": 3, "at": "q = (1/9, 0, 0)", "equivalent_wavevectors": 6, "frequency_cm-1": 25, "speed_km_per_s": 4.3, "lifetime_ps": 96, "percent_of_heat": 5.5}, {"branch": 3, "at": "q = (0, 1/9, 1/3)", "equivalent_wavevectors": 6, "frequency_cm-1": 25, "speed_km_per_s": 3.9, "lifetime_ps": 80, "percent_of_heat": 3.6}, {"branch": 3, "at": "q = (1/9, 0, 1/3)", "equivalent_wavevectors": 6, "frequency_cm-1": 27, "speed_km_per_s": 4.1, "lifetime_ps": 68, "percent_of_heat": 3.3}, {"branch": 2, "at": "q = (1/9, 0, 0)", "equivalent_wavevectors": 6, "frequency_cm-1": 15, "speed_km_per_s": 2.6, "lifetime_ps": 150, "percent_of_heat": 3.0}, {"branch": 3, "at": "q = (1/9, 1/9, 1/3)", "equivalent_wavevectors": 12, "frequency_cm-1": 43, "speed_km_per_s": 3.9, "lifetime_ps": 26, "percent_of_heat": 1.8}, {"branch": 2, "at": "q = (1/9, 0, 1/3)", "equivalent_wavevectors": 6, "frequency_cm-1": 15, "speed_km_per_s": 2.3, "lifetime_ps": 110, "percent_of_heat": 1.7}, {"branch": 2, "at": "q = (1/9, 1/9, 1/3)", "equivalent_wavevectors": 12, "frequency_cm-1": 26, "speed_km_per_s": 2.5, "lifetime_ps": 48, "percent_of_heat": 1.4}, {"branch": 2, "at": "q = (0, 1/9, 1/3)", "equivalent_wavevectors": 6, "frequency_cm-1": 18, "speed_km_per_s": 2.4, "lifetime_ps": 75, "percent_of_heat": 1.3}], "heat_capacity_weighted_anharmonic_linewidth_percent_of_frequency": 1.3, "cubic_forces_at_classical_thermal_displacements_percent_of_harmonic": 18, "four_phonon_percent_of_heat_carrying_phonons_scattering": 5, "tunnelling_percent_of_conductivity": 2}, "structure": {"cell": {"a": 7.594, "c": 18.544}, "sites": [["V", "3a", 0, 0, 0], ["Sb", "9e", 0.5, 0, 0], ["Se", "6c", 0, 0, 0.2431], ["Se", "18h", 0.1565, 0.8435, 0.0812]], "relaxed_in": "r²SCAN+rVV10", "starting_structure": "a calculated one from the Alexandria database"}, "ground_state": {"method": "r²SCAN+rVV10", "program": "dft", "energy_above_hull_meV_per_atom": 8, "magnetic_order": "ferromagnetic"}, "notes_on_the_results": {"notes": ["In r²SCAN+rVV10 the crystal has no gap, or one of under 0.1 eV. Heat that electrons carry, which is most of a good metal's, is left out, and so is their scattering of phonons. In our test, InAs, InSb and black phosphorus, whose calculated gaps are under 0.1 eV, came within 13% of their measured conductivities. Cu, TiC and θ-TaN came within 15% of the lattice's part in published calculations that have that scattering, but W was 4 times as high. Al was about 2 to 3.5 times as high as published even without it. TiN, HfN, TaC and NbC, which were checked for their high values, were 4 to 9 times as high as published lattice parts.", "The conductivity would be 6% higher without four-phonon scattering, and 6% lower in the relaxation-time approximation.", "Our own correction for the longest sound waves, which phono3py's mesh samples poorly, gives 9% of the conductivity.", "The grains' walls are taken to scatter every phonon. The conductivity in grains includes 0.13 W/(m K) of tunnelling, which was calculated again with the walls' scattering added to the modes' widths. The values by axis within one grain include tunnelling.", "By the fitted force constants, the lowest optical mode at Γ is 53 cm⁻¹, with 59% of its kinetic energy on Sb and 41% on Se (33% on Se2); and the lowest mode of the waves that double the cell, at q = (0, 0, 3/2), is 22 cm⁻¹, moving the atoms mostly perpendicular to c, with 58% of its kinetic energy on Se (43% on Se2 and 15% on Se1) and 37% on Sb. Under 40 cm⁻¹ the fit can be off by tens of cm⁻¹, and can hide a weak instability. A mode can be low because its atoms are heavy, so these shares needn't show which atom is held most loosely.", "A separate calculation of its harmonic spectrum, by frozen waves, found no imaginary mode at its own wavevectors."]}, "run_times": {"this_property": ["Drawing of randomly displaced supercells: 1 s on 4 vCPUs (Intel Xeon).", "r²SCAN+rVV10 single point, 94 runs (spin-polarised): from 31 s (36 atoms, 24 k-points) to 4.8 min (60 atoms, 40 k-points) on 16 vCPUs (AMD EPYC), summing to 2.7 h.", "phono3py and FourPhonon, phonon Boltzmann transport with three-phonon scattering and randomly sampled four-phonon processes, after a fit of force constants to given forces (12 atoms, 729 three-phonon q-points): 3.8 min on 16 vCPUs (AMD EPYC).", "Together these used 45 vCPU-hours."]}}